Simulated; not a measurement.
{"fragment": "BI3", "formula": "BI3", "face": "Cu(111)", "about": "Part of a network of reactions for the thermal atomic layer deposition of Cu on itself. The slab was cut from the crystal at rev-vdW-DF2's lattice (a = 3.608 Å), and is 6.2 Å thick, with its lowest 50% of atoms held. In rev-vdW-DF2's tests of this slab with Cl, CO and an adatom, a finer k-mesh than the energies' moved an energy of adsorption by up to 0.02 eV (1.4%), a wider cell (where the site was the same) by 0.03 eV (2.2%), and more held layers by 0.04 eV (3.0%), where the percentages are of those energies' mean size.", "method": "Plane-wave PAW DFT. rev-vdW-DF2 made the structures and vibrations, from starts that learned potentials proposed, and r²SCAN+rVV10, optB88-vdW and RPBE are single points on those structures. optB88-vdW is close kin to rev-vdW-DF2, so their agreement shows little, and RPBE has no dispersion, so it binds large fragments too weakly. A star marks what is adsorbed. Each fragment is alone in its cell on a clean face, where a film that grows is crowded and rough. Energies are electronic, with no zero-point energy unless they say so. The slab is Cu64, with its lowest 32 atoms held, in a cell of 0.90 nm² by 22.5 Å, with a dipole correction. Its k-mesh is 2×2 shifted for structures and 4×4 shifted for energies, which are extrapolated from a Gaussian smearing of 0.2 eV. Each energy had a search for lower electronic states. rev-vdW-DF2's also tested for a magnet, and the other methods have spin only where it found one. Free molecules and solids were relaxed in rev-vdW-DF2 too, in cells and meshes of their own, and each method has one cutoff for them and the slab. Atoms count as bonded within 1.22 times the sum of their covalent radii plus 0.1 Å, and hollows of different stacking aren't told apart. Wavenumbers are with the slab held still, so by the reduced mass the stretch of a bond to one of its atoms is too low, by up to about half where that atom is much the lighter.", "search": "The learned potential PET-MAD relaxed 112 starts, which were made by docking it at random sites. It then tried 64 changes to the lowest. Another learned potential relaxed 144 more starts. DFT relaxed 4 of the proposed structures.", "known_errors": ["Against 9 binding energies of H, O and small molecules on Ru, Rh and Ir, derived from measurements, the mean absolute error was 0.33 eV (29% of the mean size) in rev-vdW-DF2, 0.49 (43%) in r²SCAN+rVV10, 0.33 (29%) in optB88-vdW and 0.29 (25%) in RPBE. In rev-vdW-DF2, all of them were too strong. RPBE's error is mostly that of NH₃ and two alkanes, which it binds too weakly or not at all. In rev-vdW-DF2, 7 differences between them of over 0.2 eV (0.61 on average) were 25% off, and 100% had the right sign. So rev-vdW-DF2 missed our pass mark (0.2 eV and 25%, with differences under 50% off and 85% right in sign). Trends between faces are barely tested. No measured case had a halogen, a precursor or a large ligand, or was on Mo or a compound.", "A random 75 early fragments were searched again, about three times as hard and from another seed. In rev-vdW-DF2 that found a state over 0.1 eV lower (3% of a mean formation energy) in 6 of them, by at most 0.8 eV. The larger ones among them had had about 50 to 65 starts on PET-MAD, where later ones have 112."], "first_starts_that_became_something_else_on_PET-MAD": {"BI* + 2 I*": 42, "BI2* + I*": 6}, "adsorption_energy_eV": {"reaction": "BI3(g) → BI3*", "rev-vdW-DF2": -1.91, "r²SCAN+rVV10": -2.5, "optB88-vdW": -1.84, "RPBE": -0.33, "range": "2.17 eV, 132% of their mean size (0.66 eV without RPBE)", "signs": "agree"}, "formation_energy_eV": {"reaction": "3 HI(g) + BH3(g) → BI3* + 3 H2(g)", "rev-vdW-DF2": -3.61, "r²SCAN+rVV10": -4.18, "optB88-vdW": -3.53, "RPBE": -1.79, "range": "2.39 eV, 73% of their mean size (0.65 eV without RPBE)", "signs": "agree"}, "desorption": {"about": "Whole, by detailed balance with an ideal gas, assuming that every collision sticks with no barrier, on 15 sites a nm². It may react sooner. The adsorbate's atoms vibrate harmonically on a rigid slab, with imaginary modes and those under 50 cm⁻¹ raised to that, which understates the entropy of what is loosely bound.", "°C": [200, 300, 400], "rev-vdW-DF2_zero_point_change_on_adsorbing_eV": -0.02, "free_energy_of_adsorption_at_10_Pa_eV": {"rev-vdW-DF2": [-0.66, -0.41, -0.17], "r²SCAN+rVV10": [-1.25, -1.0, -0.76], "optB88-vdW": [-0.59, -0.34, -0.09]}, "log10_rate_constant_per_s": {"rev-vdW-DF2": [-3.5, -0.1, 2.3], "r²SCAN+rVV10": [-9.7, -5.2, -2.1], "optB88-vdW": [-2.6, 0.6, 2.8], "range": [7.1, 5.8, 4.9]}, "unbound_at_this_structure_or_too_weakly_bound_for_a_rate_in": ["RPBE"]}, "in_rev-vdW-DF2": {"bonded": "I to 2 Cu (×3); B to 3 Cu", "bonds_to_the_slab_Å": {"I1–Cu(s)": [2.83, 2.9], "B2–Cu(s)": [2.19, 2.19, 2.2], "I3–Cu(s)": [2.86, 2.87], "I4–Cu(s)": [2.84, 2.94]}, "own_bonds_Å": {"I1–B2": 2.38, "B2–I3": 2.37, "B2–I4": 2.34}, "bader_charge_e": -0.39, "bader_charges_e": {"I1": -0.17, "B2": 0.11, "I3": -0.17, "I4": -0.17}, "work_function_eV": {"clean": 5.02, "with_it": 4.4}, "d_band_centre_of_the_bonded_atoms_when_clean_eV": -2.44, "largest_move_of_a_slab_atom_Å": 0.07, "wavenumbers_cm-1": "18 19 22 56 58 72 78 79 113 334 361 392", "structure_Å": "I1 0.00 0.00 2.54; B2 2.20 -0.12 1.65; I3 3.14 -2.09 2.55; I4 3.38 1.67 2.59; Cu(s) 0.94 -0.84 0.01; Cu(s) -0.39 1.40 0.03; Cu(s) 3.47 -0.83 0.00; Cu(s) 2.21 1.35 0.02; Cu(s) 2.19 -3.10 0.03; Cu(s) 4.79 1.38 0.03"}, "doubts": ["Some of these results are doubtful; see the notes after them."], "notes_on_the_results": {"doubts": ["In DFT 3 of its 4 starts didn't stay whole, and the lowest of those became BI* + 2 I*, so this minimum may be a high and short-lived one, whose energy is no guide to how strongly the face binds it."]}, "run_times": ["a search for a fragment's poses with the learned potential PET-MAD (68 atoms): 572 s on 16 vCPUs (Intel Xeon).", "relaxations with a learned potential, and not DFT (68 atoms): 12 s on one shared H100.", "rev-vdW-DF2 relaxation of a slab, 5 runs (64 to 68 atoms): 33 to 424 s each on 16 vCPUs (AMD EPYC, Intel Xeon).", "rev-vdW-DF2 single point on a slab, with a search for lower electronic states, 3 runs (64 to 68 atoms): 61 to 855 s each on 16 vCPUs (AMD EPYC, Intel Xeon).", "r²SCAN+rVV10 single point on a slab, with a search for lower electronic states, 2 runs (64 to 68 atoms): 156 to 233 s each on 16 vCPUs (AMD EPYC, Intel Xeon).", "optB88-vdW single point on a slab, with a search for lower electronic states, 2 runs (64 to 68 atoms): 51 to 275 s each on 16 vCPUs (AMD EPYC, Intel Xeon).", "RPBE single point on a slab, with a search for lower electronic states, 2 runs (64 to 68 atoms): 42 to 50 s each on 16 vCPUs (AMD EPYC).", "rev-vdW-DF2 force constants of an adsorbate by finite differences in the DFT code (68 atoms): 487 s on 16 vCPUs (Intel Xeon)."]}